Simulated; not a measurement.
{"material": "amorphous Si₆₄Al₁₈Mg₁₁La₇ oxynitride with 25% N", "family": "silicate glasses and oxynitrides", "design": {"base": "Si", "second": "Mg", "second_percent": 11, "third": "La", "third_percent": 7, "fourth": "Al", "fourth_percent": 18, "nitrogen": 25}, "nominal_atomic_percent": {"Al": 7.01, "La": 2.72, "Mg": 4.28, "N": 15.27, "O": 45.8, "Si": 24.91}, "method": "One cell of this glass, which learned potentials quenched from the melt and DFT then relaxed. One cell's values scatter about the glass's. Springs kept the hot anions from pairing. So fast a quench leaves more disorder than a real glass has, and the composition may really crystallise or unmix. VASP then calculated the cells in r²SCAN+rVV10 at one k-point, without spin. A cell counts as relaxed if no force is over 0.15 eV/Å. A learned potential proposes how the ions follow a strain or a field, and directions in which it slides are pinned. That can leave one cell's modulus a fifth too high. The moduli are Voigt's averages, an upper bound. Neighbours are counted within 1.32 times the cation's usual distance to its three nearest anions, and their means are over the cations. The mean bond length averages each kind of bond's median. The formation energy is from the elements' crystals and molecules, whose runs had their own cutoff and k-meshes, with no correction. ε∞ and the Born charges are plain r²SCAN's. The spectrum is VASP's r²SCAN+U, with a U of 3 eV on La's 4f shell, in Dudarev's form. It is of independent electrons on a 2×2×2 mesh, with the empty bands raised by HSE06's shift from r²SCAN+U's levels. Tauc's line is fitted where α is 30,000 to 200,000 per cm, and no gap is given where it ends well below the cells' lowest transitions. The index is at 633 nm, from ε∞ in a finite field, with that spectrum's dispersion.", "check_against_measurements": {"summary": "Against measurements on dense films and bulk glasses of oxides and oxynitrides, this method's mean error, and its root-mean-square error in a change, were: density 1% low and 5% (45 cases); Young's modulus 18% low and 21% (29 cases); index 1% high and 3% (34 cases); dielectric constant κ 3% low and 37% (76 cases); Tauc gap 13% low and 23% (31 cases, and 1 with no value). Over amorphous materials of all sorts, they were 1% high and 2% for 50 bond lengths, and 1% high and 13% for 53 coordination numbers. No formation energy or thermal conductivity was compared. Those cases had no U on La, so the Tauc gap and the index with it haven't been compared with measurements.", "properties": {"density": {"bar": "met", "least_change_taken_as_resolved": "12%"}, "Young's modulus": {"bar": "missed, with an error in a change of 21% (23% among films), against a bar of 11% and 64% for predicting no change", "least_change_taken_as_resolved": "26%"}, "refractive index": {"bar": "missed, with an error in a change of 4.1% among films, against a bar of 3.5% and 19% for predicting no change", "least_change_taken_as_resolved": "7%"}, "dielectric constant κ": {"bar": "missed, with an error in a change of 37% (45% among films), against a bar of 15% and 90% for predicting no change", "least_change_taken_as_resolved": "45%"}, "Tauc gap": {"bar": "missed, with an error in a change of 23%, against a bar of 9% and 39% for predicting no change", "least_change_taken_as_resolved": "26%"}, "mean bond length": {"bar": "missed, with an error in a change of 2.7% among films, against a bar of 2% and 22% for predicting no change", "least_change_taken_as_resolved": "4%"}, "mean coordination number": {"bar": "missed, with an error in a change of 13% (15% among films), against a bar of 10% and 69% for predicting no change", "least_change_taken_as_resolved": "17%"}}}, "atoms_in_the_cell": {"Al": 7, "La": 3, "Mg": 4, "N": 16, "O": 47, "Si": 26}, "density_g_per_cm3": 3.128, "youngs_modulus_gpa": 121.075, "mean_coordination": 4.325, "mean_bond_length_angstrom": 1.846, "formation_energy_ev_per_atom": -2.53, "static_dielectric_constant": 7.713, "refractive_index": 1.727, "tauc_gap_ev": 5.502, "bulk_modulus_gpa": 85.587, "shear_modulus_gpa": 47.885, "electronic_dielectric_constant": 2.927, "hse06_gap_between_levels_at_gamma_ev": 4.301, "failures": [], "structure_from_the_learned_potential": {"cubic_cell_side_angstrom": 10.844, "positions_angstrom": {"Al": [[1.944, 8.573, 6.26], [9.872, 10.078, 4.084], [6.816, 8.243, 0.133], [1.941, 1.301, 6.596], [10.541, 1.654, 9.224], [7.807, 1.033, 2.595], [5.407, 3.264, 9.311]], "La": [[10.34, 3.514, 4.256], [4.267, 4.105, 5.932], [3.702, 6.414, 9.385]], "Mg": [[10.758, 4.718, 8.614], [1.622, 2.478, 0.605], [7.642, 9.57, 7.912], [7.23, 2.553, 0.442]], "N": [[3.052, 1.458, 9.101], [6.873, 0.051, 6.309], [1.535, 7.209, 3.045], [9.863, 9.685, 0.574], [9.743, 9.249, 7.599], [0.746, 0.593, 7.956], [0.998, 9.939, 5.59], [2.191, 5.628, 5.385], [9.674, 8.297, 3.456], [5.324, 2.204, 7.598], [0.286, 0.093, 2.911], [7.559, 6.698, 10.338], [0.85, 0.741, 10.783], [8.274, 2.553, 3.503], [3.315, 8.138, 4.993], [6.04, 1.722, 2.391]], "O": [[9.668, 0.248, 5.569], [7.37, 7.661, 7.848], [7.511, 9.633, 10.075], [7.944, 2.574, 6.856], [3.13, 8.19, 7.526], [4.11, 6.141, 3.591], [2.675, 6.938, 0.489], [1.687, 5.504, 8.182], [5.658, 4.943, 9.945], [10.191, 5.558, 3.445], [5.263, 9.986, 4.113], [7.172, 2.803, 9.371], [2.236, 2.983, 7.076], [3.788, 4.322, 1.832], [8.274, 10.364, 3.284], [3.668, 8.657, 2.338], [1.273, 1.615, 4.99], [2.803, 9.8, 9.811], [5.703, 6.096, 1.401], [3.27, 1.876, 1.693], [9.661, 3.151, 8.779], [5.091, 10.569, 8.832], [6.032, 2.48, 5.105], [5.485, 8.778, 6.444], [10.696, 4.737, 6.539], [3.73, 3.995, 8.961], [1.136, 3.187, 9.62], [5.944, 4.378, 3.473], [1.33, 3.328, 2.34], [3.436, 0.373, 6.712], [2.853, 10.645, 3.747], [0.427, 8.078, 9.574], [10.487, 7.008, 1.173], [8.225, 0.903, 0.878], [3.392, 3.106, 4.161], [7.79, 4.951, 8.074], [9.15, 0.622, 9.36], [1.283, 9.052, 1.073], [4.694, 6.237, 6.875], [5.238, 2.344, 10.815], [9.66, 6.507, 8.54], [0.664, 7.389, 6.867], [7.223, 8.418, 1.831], [7.59, 4.302, 0.943], [5.095, 8.434, 10.393], [4.677, 10.764, 0.677], [7.25, 8.525, 4.611]], "Si": [[10.57, 10.425, 6.75], [10.608, 6.978, 2.878], [4.811, 1.451, 1.24], [10.773, 8.281, 0.251], [3.83, 9.371, 3.794], [4.319, 0.892, 7.979], [6.299, 9.657, 5.349], [1.136, 5.692, 6.642], [4.438, 9.893, 10.168], [4.314, 7.727, 6.473], [2.384, 7.882, 1.711], [2.485, 3.033, 8.682], [8.136, 3.376, 8.244], [6.737, 5.427, 0.254], [10.463, 7.875, 8.128], [8.665, 10.616, 10.622], [0.369, 10.536, 1.261], [6.616, 2.873, 3.588], [6.601, 1.691, 6.457], [1.382, 0.187, 4.235], [2.678, 6.659, 4.202], [2.908, 3.208, 2.678], [1.879, 0.255, 9.439], [8.018, 8.685, 3.176], [4.934, 5.244, 2.522], [7.948, 6.481, 8.685]]}}, "structure_relaxed_by_dft": {"cubic_cell_side_angstrom": 10.855, "positions_angstrom": {"Al": [[1.943, 8.564, 6.266], [9.88, 10.087, 4.083], [6.814, 8.258, 0.132], [1.941, 1.32, 6.597], [10.54, 1.651, 9.215], [7.815, 1.033, 2.598], [5.415, 3.269, 9.328]], "La": [[10.338, 3.527, 4.284], [4.27, 4.107, 5.942], [3.722, 6.418, 9.399]], "Mg": [[10.773, 4.727, 8.639], [1.59, 2.505, 0.613], [7.654, 9.587, 7.925], [7.23, 2.552, 0.443]], "N": [[3.055, 1.475, 9.102], [6.888, 0.051, 6.32], [1.536, 7.221, 3.047], [9.882, 9.699, 0.567], [9.76, 9.254, 7.605], [0.746, 0.596, 7.955], [0.995, 9.936, 5.586], [2.197, 5.647, 5.398], [9.681, 8.309, 3.453], [5.336, 2.215, 7.607], [0.287, 0.094, 2.913], [7.56, 6.715, 10.349], [0.853, 0.748, 10.787], [8.277, 2.549, 3.51], [3.329, 8.152, 4.993], [6.048, 1.722, 2.389]], "O": [[9.675, 0.243, 5.572], [7.381, 7.678, 7.851], [7.517, 9.643, 10.086], [7.951, 2.581, 6.869], [3.133, 8.19, 7.534], [4.112, 6.144, 3.597], [2.679, 6.947, 0.485], [1.695, 5.5, 8.195], [5.669, 4.946, 9.965], [10.204, 5.567, 3.455], [5.27, 10.001, 4.122], [7.181, 2.806, 9.383], [2.233, 2.998, 7.082], [3.797, 4.313, 1.843], [8.281, 10.373, 3.285], [3.679, 8.665, 2.336], [1.265, 1.615, 4.995], [2.805, 9.827, 9.82], [5.723, 6.089, 1.415], [3.267, 1.871, 1.694], [9.677, 3.153, 8.782], [5.089, 10.586, 8.838], [6.039, 2.479, 5.117], [5.487, 8.794, 6.452], [10.709, 4.731, 6.552], [3.75, 4.006, 8.955], [1.141, 3.207, 9.628], [5.943, 4.372, 3.486], [1.328, 3.325, 2.362], [3.433, 0.388, 6.718], [2.852, 10.651, 3.744], [0.421, 8.082, 9.588], [10.503, 7.01, 1.178], [8.236, 0.904, 0.88], [3.4, 3.092, 4.171], [7.803, 4.96, 8.09], [9.153, 0.626, 9.365], [1.288, 9.059, 1.078], [4.706, 6.243, 6.876], [5.239, 2.346, 10.829], [9.667, 6.51, 8.559], [0.663, 7.386, 6.88], [7.219, 8.43, 1.831], [7.629, 4.303, 0.919], [5.095, 8.444, 10.397], [4.688, 10.774, 0.676], [7.251, 8.534, 4.613]], "Si": [[10.581, 10.424, 6.749], [10.62, 6.989, 2.883], [4.815, 1.449, 1.245], [10.782, 8.287, 0.257], [3.838, 9.383, 3.793], [4.323, 0.904, 7.984], [6.309, 9.668, 5.357], [1.139, 5.692, 6.654], [4.439, 9.907, 10.176], [4.322, 7.738, 6.477], [2.391, 7.888, 1.713], [2.491, 3.057, 8.689], [8.147, 3.383, 8.258], [6.759, 5.435, 0.257], [10.471, 7.879, 8.14], [8.676, 10.626, 10.634], [0.376, 10.549, 1.26], [6.618, 2.864, 3.597], [6.608, 1.692, 6.469], [1.381, 0.184, 4.236], [2.68, 6.668, 4.207], [2.91, 3.198, 2.687], [1.88, 0.273, 9.442], [8.024, 8.693, 3.176], [4.94, 5.243, 2.534], [7.954, 6.496, 8.697]]}}, "run_times": ["melt and quench on the learned potential PET-MAD-S 1.6 (with VASP's single points, to correct its pressure), 6 runs (100 to 103 atoms): 4,773 to 7,863 s each on 4 vCPUs (AMD EPYC).", "r²SCAN+rVV10 relaxation in VASP, 6 runs (100 to 103 atoms): 232 to 613 s each on 16 vCPUs (AMD EPYC, Intel Xeon).", "r²SCAN response to a field in VASP, 4 runs (100 to 103 atoms): 1,435 to 3,998 s each on 16 vCPUs (AMD EPYC).", "r²SCAN+rVV10 force constants in VASP, 4 runs (100 to 103 atoms): 608 to 722 s each on 16 vCPUs (AMD EPYC).", "r²SCAN+rVV10 elastic constants in VASP, 6 runs (100 to 103 atoms): 733 to 987 s each on 16 vCPUs (AMD EPYC, Intel Xeon).", "HSE06 levels in VASP, 4 runs (100 to 103 atoms): 152 to 198 s each on 16 vCPUs (AMD EPYC).", "r²SCAN+U levels in VASP, 4 runs (100 to 103 atoms): 156 to 212 s each on 4 vCPUs (AMD EPYC).", "r²SCAN+U optical spectrum in VASP, 4 runs (100 to 103 atoms): 438 to 540 s each on 16 vCPUs (AMD EPYC)."]}